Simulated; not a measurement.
{"formula": "Zr4PtAu", "space_group": "P4/mcc", "property": "Mössbauer parameters", "of": {"nucleus": "197Au"}, "method": {"name": "r²SCAN", "program": "dft", "known_error": "Those of linear gold(I) were 11 to 38% too small, and those of square-planar gold(III) up to 1.9 mm/s off, most of all where the measured one is near zero."}, "notes": ["Spin–orbit coupling is left out, which can move the gradients at and beside Pt and Au. In our tests it moved some heavy elements' by next to nothing, and Bi's in Bi₂Se₃ by over half.", "The line was fitted to shifts from −1.47 to +2.45 mm/s, so one outside that range may be further off."], "values": {"sites": {"Au": {"isomer_shift_mm_per_s": null, "quadrupole_splitting_mm_per_s": 0.51, "Vzz_1e21_V_per_m2": 4.79, "asymmetry": 0, "Vzz_axis": "along c (towards a neighbouring Au)"}}}, "structure": {"cell": {"a": 6.727, "c": 5.507}, "sites": [["Zr", "8m", 0.1527, 0.3384, 0], ["Pt", "2a", 0, 0, 0.25], ["Au", "2c", 0.5, 0.5, 0.25]], "relaxed_in": "r²SCAN", "starting_structure": "a calculated one from the Alexandria database"}, "ground_state": {"method": "r²SCAN", "program": "dft", "energy_above_hull_meV_per_atom": 40, "magnetic_order": "none"}, "notes_on_the_results": {"notes": ["The parameters are for atoms at rest. Velocities are for the γ ray of 77.3 keV. The splitting has the sign of eQVzz, for the ground level's tabulated quadrupole moment Q of +547 mb (Stone, IAEA, INDC(NDS)-0833, 2021).", "At Au the isomer shift comes out as +6.32 mm/s.", "At Au, a coarser mesh of k-points changes the quadrupole splitting by 0.07 mm/s.", "By Löwdin's projections in the DFT code, Au's d orbitals hold 9.49 electrons, and dxy + dx²−y² − (dxz + dyz)/2 − dz² is 0.00, with z along the axis of Vzz. These counts move charge from anions to cations, so they compare only between sites with like neighbours, and to about 0.03 electron. A positive imbalance makes Vzz more positive, but uneven p orbitals, which aren't counted, often outweigh it.", "The isomer shift is against a source in Pt, from the density at the nucleus by a straight line that is fitted to the measured shifts of 12 sites. It misses those by nearly a fifth of their range, so the shift isn't given as a value."]}, "run_times": {"this_property": ["r²SCAN single point with electric field gradients (12 atoms, 768 k-points): 93 s on 4 vCPUs (Intel Xeon).", "r²SCAN single point with electric field gradients on a coarser k-mesh as a check (12 atoms, 360 k-points): 18 s on 4 vCPUs (Intel Xeon).", "r²SCAN single point (12 atoms, 360 k-points): 30 s on 4 vCPUs (AMD EPYC).", "Together these used 9.4 vCPU-minutes."]}}